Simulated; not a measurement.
{"formula": "LaVO4", "space_group": "I4_1/amd", "property": "core-level shift in X-ray photoemission", "of": {"line": "V 2p", "reference": "vanadium, in space group 229"}, "method": {"name": "r²SCAN without spin–orbit coupling, with a core electron taken out of one atom in a supercell of 48 atoms, and the valence electrons relaxed (ΔSCF). Our own script subtracts the reference crystal's result", "program": "VASP 6.6.1, with our DFT code and pydefect 0.10.1 for a charged supercell's images", "known_error": "In our tests on 16 lines of oxides with a gap, 11 shifts were 0.4 to 1.5 eV above the measured ones, by 1.1 on average, and the others, which were Ti's and those of the narrow-gap Bi₂O₂Se, were up to 0.8 below them."}, "notes": ["The hole leaves the supercell charged. The screening part includes a correction of +0.59 eV for its periodic images, with the electrons' permittivity of 3.6 to 4.5 that our DFT code gives in r²SCAN.", "Counted from the valence band's top, as the known error's measurements of such crystals are too, a shift tells as much of that top as of the atom's charge. Counted from the Fermi level, as most spectra are, the line would lie higher by up to that top's real distance from the conduction band. The top is r²SCAN's, whose error differs between kinds of state, so a small shift between two crystals with unlike tops may be the functional's.", "A positive shift is a higher binding energy than the reference's. The initial-state part is from the level's depth in the ground state, and the screening part is positive where the hole is screened less well than in the reference. Satellites, vibrations and surfaces are left out.", "The level's depth is from the crystal's own cell, and the screening part from two runs of the supercell with the same settings, with the hole and without. There the hole's atom is a species of its own, and the others may have softer PAW files.", "The reference was calculated at its measured structure.", "The remaining notes are on the crystal's structure and ground state.", "In our tests on thirteen oxides of pentavalent V, the gap in r²SCAN was from 13% narrower than the measured one to 30% wider, and more often wider."], "structure": {"origin_choice": 2, "cell": {"a": 7.468, "c": 6.543}, "sites": [["La", "4a", 0, 0.75, 0.125], ["V", "4b", 0, 0.25, 0.375], ["O", "16h", 0, 0.0731, 0.2088]], "relaxed_in": "r²SCAN", "starting_structure": "a calculated one from the Materials Project"}, "values": {"binding_energy_from_the_valence_band_top_eV": 514.14, "binding_energy_shift_eV": 2.04, "initial_state_part_eV": -0.12, "screening_part_eV": 2.16, "counted_from": "the valence band's top", "reference_counted_from": "the Fermi level"}, "ground_state": {"method": "r²SCAN", "program": "our DFT code", "energy_above_hull_meV_per_atom": 0, "magnetic_order": "none"}, "run_times": {"this_property": ["Our DFT code, r²SCAN DFPT permittivity and Born charges with their ground state (12 atoms, 45 k-points, 45-point k-mesh for the density and further k-points of its own for the field's response): 10 s on 4 vCPUs (AMD EPYC).", "pydefect, image-charge correction: 1 s on 4 vCPUs (AMD EPYC).", "Its runs, timed or not, include those on its reference."]}}